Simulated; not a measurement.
{"formula": "NaCrHfS4", "space_group": "P2/m", "property": "band gap", "method": {"name": "HSE06, without phonons or spin–orbit coupling, but for the values that name the coupling", "program": "dft", "known_error": "In our tests on 44 magnetic insulators of 3d metals, HSE06 missed the measured gap, mostly an edge of absorption, by 0.7 eV on average, and was usually too wide."}, "notes": ["Whether the gap is direct is judged in the zone of the magnetic cell, which is twice as large as the crystal's primitive cell and folds its bands.", "HSE06 can open a false gap in a magnetic chalcogenide, pnictide or intermetallic compound of V, Cr, Fe, Co or Ni that is really a metal, or make a real gap far too wide: in one of our tests three times the measured one.", "That is with the moments along c, and is only an estimate, since a magnet's band edges may be other states in the two methods.", "The remaining notes are on the crystal's structure and ground state.", "r²SCAN can choose the wrong magnetic order, or give one to a crystal that really has none."], "values": {"band_gap_eV": 2.16, "gap_type": "indirect, but nearly direct", "least_direct_gap_eV": 2.19, "band_gap_with_spin_orbit_eV": 2.14}, "structure": {"cell": {"a": 6.137, "b": 3.608, "c": 6.851, "beta": 91.13}, "sites": [["Na", "1a", 0, 0, 0], ["Cr", "1c", 0, 0, 0.5], ["Hf", "1h", 0.5, 0.5, 0.5], ["S", "2m", 0.3298, 0, 0.707], ["S", "2n", 0.1486, 0.5, 0.2997]], "relaxed_in": "r²SCAN", "starting_structure": "a calculated one, made by putting other elements into a structure from the Materials Project or the Crystallography Open Database and relaxing it with the learned potential PET-OMat"}, "ground_state": {"method": "r²SCAN", "program": "dft", "energy_above_hull_meV_per_atom": 0, "band_gap_eV": 1.63, "band_gap_with_spin_orbit_eV": 1.62, "magnetic_order": "antiferromagnetic"}, "notes_on_the_results": {"notes": ["The gap with spin–orbit coupling is HSE06's, less the 0.02 eV that the coupling takes from the gap in r²SCAN on this structure."]}, "run_times": {"this_property": ["HSE06 single point with band energies (14 atoms, 30 k-points, bands at 9 k-points, spin-polarised): 33 s on 16 vCPUs (AMD EPYC)."]}}